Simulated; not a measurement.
{"formula": "CoV2O6·4H2O", "space_group": "C2/c", "property": "orbital make-up of the electronic states", "method": {"name": "r²SCAN+U (U = 2.3 eV on Co and 1 eV on V), with Löwdin's projections of the states", "program": "our DFT code", "known_error": "In our tests on eleven compounds of Cr to Ni, VASP's U, which acts on other orbitals than our DFT code's, gave the d states 1 to 9 points more of the valence edge, in one made the lowest empty state another band's, and moved the d states' centre up by up to 0.4 eV and the anion's p down by up to 0.6 in the five where those were compared, while another choice of orbitals often changes a share by 10 to 60% of itself."}, "notes": ["Our DFT code projects the states on free atoms' orbitals, made orthogonal by Löwdin's method, and our own script averages over energy, so counts and shares are approximate.", "A shell's centre is the mean energy of the middle 80% of its filled states, over all its element's atoms, and its marks are the means around their 10% and 90% points. Its count includes its share of the bonds, so a formally empty shell has one too.", "What a shell has below the lowest energy that is counted, as in the 2s bands of N, O and F, is left out, so its count can be short.", "Energies are from the valence-band top, and states are counted down to −12 eV. A shell may have gaps between its marks, so its centre is a mean and needn't be a level. Weight in a distant band can pull a mark far out, and the centre too.", "The U lowers the filled states of the shell that it acts on and raises the empty ones, so these figures depend on its size.", "The shares of the highest filled and the lowest empty state are means over any states that are degenerate with them. Those within 0.3 eV can differ, since a flatter band nearby can outweigh that state.", "The rest of the states lies in shells that aren't named, such as most elements' outer s, or in no orbital, as between the atoms. Most metals' empty p shells aren't projected on, so their neighbours' counts and shares take in part of that weight.", "The remaining notes are on the crystal's structure and ground state.", "In our tests on oxides, the gap in r²SCAN with a U missed measured ones by 0.5 eV on average, and was about as often too wide as too narrow.", "r²SCAN+U can choose the wrong magnetic order, or give one to a crystal that really has none."], "caution": "The crystal's structure or ground state is in some doubt; see the notes after the results.", "values": {"filled_shells": {"Co 3d": {"electrons_per_atom": 7.1, "centre_eV": -2.32, "lower_mark_eV": -5.2, "upper_mark_eV": -0.2}, "V 3d": {"electrons_per_atom": 2.9, "centre_eV": -3.87, "lower_mark_eV": -5.5, "upper_mark_eV": -1.9}, "O 2p": {"electrons_per_atom": 4.9, "centre_eV": -3.44, "lower_mark_eV": -6.9, "upper_mark_eV": -1.4}, "H 1s": {"electrons_per_atom": 0.4, "centre_eV": -7.35, "lower_mark_eV": -8.1, "upper_mark_eV": -4.5}}, "shares_within_0.3_eV_of_the_valence_band_top_percent": {"Co 3d": 75, "O 2p": 19, "V 3d": 5, "the rest": 1}, "shares_within_0.3_eV_of_the_conduction_band_bottom_percent": {"V 3d": 77, "O 2p": 17, "Co 3d": 2, "the rest": 4}, "shares_of_the_highest_filled_state_percent": {"Co 3d": 68, "O 2p": 29, "V 3d": 3, "the rest": 1}, "shares_of_the_lowest_empty_state_percent": {"V 3d": 77, "O 2p": 12, "Co 3d": 6, "H 1s": 1, "the rest": 4}, "other_spins_edge_below_the_valence_band_top_eV": 0.34, "other_spins_edge_above_the_conduction_band_bottom_eV": 0.0, "top_and_bottom_have_opposite_spins": false}, "structure": {"cell": {"a": 13.183, "b": 9.791, "c": 7.014, "beta": 109.49}, "sites": [["Co", "4c", 0.25, 0.25, 0], ["V", "8f", 0.1038, 0.0178, 0.1873], ["O", "8f", 0.0577, 0.0344, 0.4152], ["O", "8f", 0.1165, 0.37, 0.864], ["O", "8f", 0.1362, 0.3661, 0.4689], ["O", "8f", 0.1712, 0.1624, 0.1929], ["O", "8f", 0.1914, 0.1042, 0.7856], ["H", "8f", 0.091, 0.3636, 0.7175], ["H", "8f", 0.1242, 0.4684, 0.8984], ["H", "8f", 0.1349, 0.3028, 0.3612], ["H", "8f", 0.2064, 0.3528, 0.5721]], "relaxed_in": "r²SCAN+U (U = 2.3 eV on Co and 1 eV on V)", "starting_structure": "a calculated one from the Alexandria database"}, "ground_state": {"method": "r²SCAN+U", "program": "our DFT code", "energy_above_hull_meV_per_atom": 8, "magnetic_order": "ferromagnetic", "kind_of_order_is_decided_in_this_method": false}, "notes_on_the_results": {"notes": ["The remaining notes are on the crystal's structure and ground state.", "The magnetic order is undecided, since the lowest states are too close to rank with confidence.", "The electrons with a U may settle in several states, and this is the lowest that a search found in this cell."]}, "run_times": {"this_property": ["Our DFT code, r²SCAN+U single point with density of states (42 atoms, 4×4×4 k-mesh, 576-point k-mesh for the density of states, spin-polarised): 4.0 min on 16 vCPUs (Intel Xeon)."]}}